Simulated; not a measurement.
{"film": "amorphous In–Ga–Zn oxide (In:Ga:Zn = 1:4:1)", "defect": "an oxygen vacancy", "method": "Plane-wave PAW DFT in VASP 6.6.1, with the potentials In_d, Ga_d_GW, Zn, O and H, at 450 eV, in a periodic amorphous cell of about 72 metal atoms, made self-consistent at the one k-point (¼, ¼, ¼). Each run begins with a rough one in PBEsol, which in a charged cell gives a BRMIX warning, as it starts from neutral atoms. Every run is a single point at a structure that r²SCAN relaxed in our DFT code, in a cell that a learned potential had quenched. A defect's structure is a minimum from a search about one site. It needn't be the lowest there, nor its charge the stable one. The cell has one defect for about 100 O, and a uniform background cancels any charge. Its O are matched to the perfect film's by the least movement, which also names any vacant site, and a distance from the defect is from the nearest of that site and its H. r²SCAN and LAK are meta-GGAs, and HSE06 is a screened hybrid. A quadrupole coupling, as NMR sees it, is C_Q = eQV_zz/h, where V_zz is the largest principal value in size of the electric field gradient at the nucleus, with the atoms at rest and no spin. η is that tensor's asymmetry, from 0 to 1, and near 1 the sign of C_Q means little. Q is 2.85783 for ²H, −25.58 for ¹⁷O, 772 for ¹¹⁵In, 107 for ⁷¹Ga and 122 for ⁶⁷Zn, in mb (Pyykkö, Mol. Phys. 116, 1328, 2018), the last good to 8%. The cores are frozen, so their polarisation is left out. The atoms described are any H, any hydroxyl's O, the nearest metal to any H on metal and, where electrons are trapped, the nearby metal or pair of metals whose spheres gain most s electrons in r²SCAN. Beside an H, those must also match the metals that hold the electrons in our DFT code. If that leaves no O or no metal, the most changed one is added, which is that within 4 Å whose 1s level the defect moves most, up or down. In, Ga and Zn count as bonded to O within 2.65, 2.35 and 2.5 Å, and to H within 2.45, 2.2 and 2.25, and H to O within 1.3.", "film's_making": "The film is modelled by 8 cubic, periodic and stoichiometric cells of 174 atoms, with no surface and no hydrogen of their own. A learned potential cooled each from a melt, at 10 K/ps from 1,900 to 700 K, at no pressure. r²SCAN relaxed the cells to zero pressure, though a cube keeps a shear stress of about 1 GPa, and aged them: it put a vacancy (neutral, and +2) or a proton at each O, or a hydride beside each metal atom, relaxed, undid that and relaxed again, and kept any form that was over 0.04 eV lower with no O–O or metal–metal bond. A wider search can still find lower ones. A sputtered or ALD film isn't made so, and its structure may differ.", "known_errors": "Against PySCF's r²SCAN with all electrons in 11 small molecules, the gradients at In, Ga and Zn were on average 10 to 12% too small with the usual potentials, and 2 to 4% with semicore ones, which free the next s and p shells. With either they were about 4% too small at O, and 3% too large at H. In four cells of amorphous InGaZnO₄, semicore potentials raised In's by 10%, Ga's by 9% and Zn's by 4%. No value here is corrected for that. In five defects' cells with the usual potentials, a cutoff of 600 eV or four k-points moved an element's in r²SCAN by under 1% on average. No larger cell was tried, and no second code has repeated a film.", "lab_check": "Against seven measured couplings of Zn, Ga and O in crystalline oxides and hydroxides, r²SCAN's median miss was 20%, which misses our bar of 15%, LAK's 20% and HSE06's 18%. r²SCAN's were 20 to 26% too small at three Ga, 43% at the one Zn, and up to 17% too large at three O. With semicore potentials, which we tried afterwards, its median miss was 18%. We found none at In or H, or in a film.", "series": "Quadrupole couplings: oxygen vacancies in amorphous In–Ga–Zn oxide (In:Ga:Zn = 1:4:1)", "cell": {"name": "cell 5, site 144, from a later search", "atoms_with_no_defect": "In12 Ga48 Zn12 O102", "side_Å": 12.86, "film's_density_g/cm³": 5.53}, "charge": "+2", "metals_about_the_vacant_site_in_the_perfect_film": "InGaZn", "atoms_within_4_Å_of_the_defect_or_described_below,_by_their_numbers_in_this_cell,_xyz_in_Å": "the vacant site: 0.00 0.00 0.00; Ga 17: -2.02 -1.27 0.17; Zn 62: 0.04 0.98 2.36; In 7: 2.36 -0.45 -1.00; O 143: 1.84 1.56 -1.13; O 138: 1.35 -0.34 2.30; O 154: -0.90 -2.20 1.26; O 107: -2.53 0.30 0.88; O 166: -0.82 2.61 -0.42; Ga 21: 0.25 2.13 -1.85; O 142: 1.79 -2.23 0.14; Ga 33: 0.96 -2.05 1.84; O 144: -0.48 0.84 -2.86; O 117: 1.29 -1.48 -2.48; Ga 20: -2.51 2.03 -0.03; O 108: -2.40 -1.74 -1.50; O 89: 0.78 2.63 1.93; O 141: 3.45 0.39 0.63; Zn 68: -2.34 0.19 -2.90; O 109: -3.28 1.10 -1.54; O 160: -1.45 0.77 3.45; Zn 71: 0.20 -0.65 -3.80", "nuclei": [{"nucleus": "¹⁷O of atom 107", "is": "the most changed O within 4 Å", "neighbours_(and_how_many_O_each_metal_has)": "Ga at 1.80 Å (3 O), Ga at 1.95 Å (5 O), Zn at 1.95 Å (4 O)", "from_the_defect_Å": 2.7, "in_the_perfect_film": "Ga at 1.87 Å (4 O), Zn at 1.89 Å (4 O), Ga at 1.90 Å (5 O)", "moved_from_there_Å": 0.14, "in_the_perfect_film_in_r²SCAN": {"C_Q_MHz": 6.78, "η": 0.21}, "C_Q_MHz": {"r²SCAN": 6.64, "LAK": 6.41, "HSE06": 6.74}, "η": {"r²SCAN": 0.48, "LAK": 0.46, "HSE06": 0.51}}, {"nucleus": "⁷¹Ga of atom 17", "is": "the most changed metal within 4 Å", "neighbours": "O at 1.77, 1.80 and 1.82 Å; nearest metal Zn at 3.12 Å", "from_the_defect_Å": 2.39, "in_the_perfect_film": "O at 1.82, 1.85, 1.87 and 1.90 Å; nearest metal Zn at 2.98 Å", "moved_from_there_Å": 0.58, "in_the_perfect_film_in_r²SCAN": {"C_Q_MHz": -14.8, "η": 0.61}, "C_Q_MHz": {"r²SCAN": 62.4, "LAK": 62.4, "HSE06": 64.6}, "η": {"r²SCAN": 0.22, "LAK": 0.22, "HSE06": 0.23}}], "other_atoms_within_4_Å": {"columns": "the atom (and its neighbours), its distance from the defect in Å, C_Q in MHz in the perfect film in r²SCAN, the same here in r²SCAN, LAK and HSE06, and η here in r²SCAN", "rows": ["Zn 62 (3 O, was 4 O) 2.55 12.6 56.0 57.0 56.5 0.11", "In 7 (5 O, was 6 O) 2.60 -141 -193 -190 -204 0.93", "O 143 (InGa2) 2.66 4.82 5.41 4.95 5.68 0.39", "O 138 (Ga2Zn) 2.69 4.80 5.32 4.93 5.52 0.24", "O 154 (Ga3) 2.69 6.11 6.86 6.49 7.04 0.46", "O 166 (InGa2) 2.76 6.22 5.73 5.37 5.93 0.27", "Ga 21 (4 O) 2.83 16.9 -11.1 -11.1 -11.8 0.60", "O 142 (In2Ga2) 2.86 2.19 2.08 1.95 2.17 0.94", "Ga 33 (4 O) 2.92 -15.4 -24.8 -25.0 -26.0 0.81", "O 144 (GaZn2) 3.02 -4.80 -4.74 -4.39 -4.99 0.99", "O 117 (In2Zn) 3.17 4.84 4.76 4.34 5.00 0.37", "Ga 20 (5 O) 3.23 13.2 12.5 12.5 12.8 0.52", "O 108 (Ga2Zn) 3.32 5.71 -5.48 -5.10 -5.74 0.91", "O 89 (InGaZn) 3.35 5.32 5.53 5.18 5.72 0.26", "O 141 (InGa3) 3.53 1.53 -1.46 -1.34 -1.56 0.77", "Zn 68 (5 O) 3.73 -21.4 -22.2 -22.7 -23.2 0.40", "O 109 (Ga2Zn) 3.79 6.15 6.14 5.78 6.29 0.39", "O 160 (Ga2Zn) 3.82 5.83 5.63 5.28 5.80 0.50", "Zn 71 (4 O) 3.86 41.8 42.4 43.2 43.0 0.44"]}, "run_times": ["r²SCAN ground state, with core levels and field gradients, in VASP, 2 runs (173 to 174 atoms): 490 to 795 s each on 16 vCPUs (Intel Xeon).", "LAK ground state, with core levels and field gradients, in VASP (173 atoms): 703 s on 16 vCPUs (Intel Xeon).", "HSE06 ground state, with core levels and field gradients, in VASP (173 atoms): 3,488 s on 16 vCPUs (AMD EPYC)."]}